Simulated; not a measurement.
{"formula": "SrAg2SiSe3S", "space_group": "P1", "property": "Pockels effect", "method": {"name": "r²SCAN perturbation theory for χ⁽²⁾, the Raman tensors and the Born charges, and r²SCAN+rVV10 finite displacements for the vibrations at Γ, in a clamped cell at 0 K and at low optical frequency", "program": "The DFT code, with our own scripts for combining those by Veithen, Gonze and Ghosez's formula", "known_error": "In our tests on three crystals whose gaps in r²SCAN are under 1.5 eV, CdSe's r was 0.9 times the measured one, GaAs's 1.4 times, and CuCl's had the wrong sign."}, "notes": ["r is in Voigt's notation, with x along a and y in the plane of a and b. Symmetry gives the entries that aren't listed, and all change sign in the inverted crystal.", "Each largest value is over all polarisations of the light and directions of the field. The field's sense, which isn't given, is the one that makes r positive, and its parts' signs follow that.", "A field E changes the refractive index n by −n³rE/2.", "The electrons' and the ions' parts are given for the six largest entries only.", "The remaining notes are on the crystal's structure and ground state.", "r²SCAN+rVV10 puts Cu's and Ag's filled d levels too high, so such a compound's gap is typically 0.6 to 1.1 eV too narrow, and can close."], "values": {"largest_r_pm_per_V": 2.47, "largest_n3r_pm_per_V": 42.1, "largest_n3r_over_the_permittivity_along_the_field_pm_per_V": 3.16, "of_the_largest_r": {"light_polarised": "at θ = 48° from z and φ = −145° from x", "field": "at θ = 25° from z and φ = −59° from x", "electrons_part_pm_per_V": 0.02, "ions_part_pm_per_V": 2.45, "clamped_permittivity_along_the_field": 14.6, "vibrations_that_give_most": [{"frequency_cm-1": 84, "part_pm_per_V": 1.41, "kinetic_energy": "37% on Sr, 27% on Ag and 27% on Se"}, {"frequency_cm-1": 42, "part_pm_per_V": 0.46, "kinetic_energy": "36% on Ag, 35% on Se and 28% on Sr"}]}, "of_the_largest_n3r_over_the_permittivity": {"light_polarised": "at θ = 79° from z and φ = 101° from x", "field": "at θ = 84° from z and φ = −56° from x", "refractive_index": 2.549, "r_pm_per_V": 2.29, "electrons_part_pm_per_V": 0.42, "ions_part_pm_per_V": 1.88, "clamped_permittivity_along_the_field": 12.0, "vibrations_that_give_most": [{"frequency_cm-1": 84, "part_pm_per_V": 0.56, "kinetic_energy": "37% on Sr, 27% on Ag and 27% on Se"}, {"frequency_cm-1": 255, "part_pm_per_V": 0.5, "kinetic_energy": "78% on S and 12% on Se"}]}, "r_pm_per_V": {"r11": -1.93, "r43": 1.62, "r22": -1.59, "r32": 1.53, "r53": 1.09, "r21": 0.97, "r31": 0.93, "r62": 0.86, "r13": -0.8, "r41": 0.49, "r42": -0.43, "r12": -0.35, "r61": -0.31, "r23": 0.28, "r63": -0.25, "r33": -0.13, "r52": 0.08, "r51": -0.06}, "electrons_parts_pm_per_V": {"r11": -0.67, "r43": 0.17, "r22": -0.54, "r32": 0.17, "r53": 0.1, "r21": -0.05}, "ions_parts_pm_per_V": {"r11": -1.26, "r43": 1.46, "r22": -1.05, "r32": 1.37, "r53": 0.99, "r21": 1.01}, "refractive_indices_for_light_polarised": {"at θ = 53° from z and φ = 146° from x": 2.416, "at θ = 37° from z and φ = −29° from x": 2.589, "at θ = 88° from z and φ = −122° from x": 2.678}}, "structure": {"cell": {"a": 6.233, "b": 6.305, "c": 6.322, "alpha": 104, "beta": 111.96, "gamma": 112.37}, "sites": [["Ag", "1a", 0, 0, 0], ["Ag", "1a", -0.0006, 0.4004, 0.3718], ["Sr", "1a", 0.4974, 0.1866, 0.6751], ["Si", "1a", 0.511, 0.6871, 0.1769], ["Se", "1a", 0.1223, 0.3383, 0.8258], ["Se", "1a", 0.4977, 0.0355, 0.1466], ["Se", "1a", 0.5112, 0.6632, 0.5309], ["S", "1a", 0.8655, 0.7065, 0.1944]], "relaxed_in": "r²SCAN+rVV10", "starting_structure": "a calculated one from the Open Quantum Materials Database"}, "ground_state": {"method": "r²SCAN+rVV10", "program": "dft", "energy_above_hull_meV_per_atom": 17, "magnetic_order": "none"}, "notes_on_the_results": {"notes": ["The electrons' response keeps r²SCAN's own gap, which is about 0.7 eV on its k-mesh, though a mesh can miss the band edges. The cell is clamped, as above its acoustic resonances, so the part that a piezoelectric strain adds is left out.", "The product n³r is largest for about the same light and field as r."]}, "run_times": {"this_property": ["r²SCAN DFPT Raman tensors and χ⁽²⁾ with their ground state (8 atoms, 4×4×4 k-mesh, 8×8×8 k-mesh for the density and further k-points of its own for the field's response): 9.9 min on 16 vCPUs (AMD EPYC).", "r²SCAN+rVV10 finite-difference Γ-point phonons with their ground state (8 atoms, 5×5×5 k-mesh): 3.3 min on 16 vCPUs (AMD EPYC).", "r²SCAN DFPT permittivity and Born charges with their ground state (8 atoms, 5×5×5 k-mesh, further k-points of its own for the field's response): 65 s on 16 vCPUs (AMD EPYC).", "Together these used 3.8 vCPU-hours."]}}